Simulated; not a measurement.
{"series": "Responses to fields and strains: GaN with 16 Ca on cation sites and 8 X on cation sites, in a cell of 48 formula units, stress-free", "what_changes": "the element X", "about": "These values are gathered from the members' own records, and the series may have further members that aren't given here. A pair of members is compared in the methods that have both. The methods disagree on it if two put it in opposite orders, each by more than any stated margin, and it's otherwise too close to tell if one is within that margin. Signs are counted likewise. A percentage is null where the mean size is within the margin. Agreement between methods doesn't show that they're right.", "quantities": [{"quantity": "the wurtzite phase's static permittivity along c", "methods_and_checks": ["DFT, for one domain at 0 K, from structures that the learned potential PET-MAD proposed. Each functional has its own relaxations. Against measurements, the static permittivity of stress-free cells in r²SCAN+rVV10 had errors of +0 to +1% (2 values) in GaN."], "members": [{"member": "Nb", "r²SCAN+rVV10": 15.24, "r²SCAN": 17.36, "PBEsol": 16.3, "LDA": 15.97, "HSE06": 16.03}, {"member": "Ta", "r²SCAN+rVV10": 14.33, "r²SCAN": 15.49, "PBEsol": 15.38, "LDA": 15.06, "HSE06": 16.42}], "agreement": {"margin": 0.05, "all methods": {"on_each_member's_sign": {"agree": 2, "disagree": 0}, "on_each_pair's_order": {"agree": 0, "disagree": 1}}, "r²SCAN against r²SCAN+rVV10": {"on_each_member's_sign": {"agree": 2, "disagree": 0}, "on_each_pair's_order": {"agree": 1, "disagree": 0}, "mean_difference": 1.64, "mean_absolute_difference_as_percent_of_the_mean_size": 11.1, "mean_absolute_difference_in_changes_between_members_as_percent_of_their_mean_size": 105.5}, "PBEsol against r²SCAN+rVV10": {"on_each_member's_sign": {"agree": 2, "disagree": 0}, "on_each_pair's_order": {"agree": 1, "disagree": 0}, "mean_difference": 1.06, "mean_absolute_difference_as_percent_of_the_mean_size": 7.1, "mean_absolute_difference_in_changes_between_members_as_percent_of_their_mean_size": 1.1}, "LDA against r²SCAN+rVV10": {"on_each_member's_sign": {"agree": 2, "disagree": 0}, "on_each_pair's_order": {"agree": 1, "disagree": 0}, "mean_difference": 0.73, "mean_absolute_difference_as_percent_of_the_mean_size": 4.9, "mean_absolute_difference_in_changes_between_members_as_percent_of_their_mean_size": 0.0}, "HSE06 against r²SCAN+rVV10": {"on_each_member's_sign": {"agree": 2, "disagree": 0}, "on_each_pair's_order": {"agree": 0, "disagree": 1}, "mean_difference": 1.44, "mean_absolute_difference_as_percent_of_the_mean_size": 9.7, "mean_absolute_difference_in_changes_between_members_as_percent_of_their_mean_size": 142.9}}}, {"quantity": "the wurtzite phase's e33, in C/m²", "methods_and_checks": ["DFT, for one domain at 0 K, from structures that the learned potential PET-MAD proposed. Each functional has its own relaxations. This quantity wasn't checked against measurements in GaN."], "members": [{"member": "Nb", "r²SCAN+rVV10": 1.24, "r²SCAN": 0.51, "PBEsol": 1.11, "LDA": 1.88, "HSE06": 0.11}, {"member": "Ta", "r²SCAN+rVV10": 1.36, "r²SCAN": 0.75, "PBEsol": 1.19, "LDA": 1.85, "HSE06": -0.15}], "agreement": {"margin": 0.015, "all methods": {"on_each_member's_sign": {"agree": 1, "disagree": 1}, "on_each_pair's_order": {"agree": 0, "disagree": 1}}, "r²SCAN against r²SCAN+rVV10": {"on_each_member's_sign": {"agree": 2, "disagree": 0}, "on_each_pair's_order": {"agree": 1, "disagree": 0}, "mean_difference": -0.67, "mean_absolute_difference_as_percent_of_the_mean_size": 51.5, "mean_absolute_difference_in_changes_between_members_as_percent_of_their_mean_size": 100.0}, "PBEsol against r²SCAN+rVV10": {"on_each_member's_sign": {"agree": 2, "disagree": 0}, "on_each_pair's_order": {"agree": 1, "disagree": 0}, "mean_difference": -0.15, "mean_absolute_difference_as_percent_of_the_mean_size": 11.5, "mean_absolute_difference_in_changes_between_members_as_percent_of_their_mean_size": 33.3}, "LDA against r²SCAN+rVV10": {"on_each_member's_sign": {"agree": 2, "disagree": 0}, "on_each_pair's_order": {"agree": 0, "disagree": 1}, "mean_difference": 0.565, "mean_absolute_difference_as_percent_of_the_mean_size": 43.5, "mean_absolute_difference_in_changes_between_members_as_percent_of_their_mean_size": 125.0}, "HSE06 against r²SCAN+rVV10": {"on_each_member's_sign": {"agree": 1, "disagree": 1}, "on_each_pair's_order": {"agree": 0, "disagree": 1}, "mean_difference": -1.32, "mean_absolute_difference_as_percent_of_the_mean_size": 101.5, "mean_absolute_difference_in_changes_between_members_as_percent_of_their_mean_size": 316.7}}}, {"quantity": "the wurtzite phase's d33 with its plane clamped, in pm/V", "methods_and_checks": ["DFT, for one domain at 0 K, from structures that the learned potential PET-MAD proposed. Each functional has its own relaxations. This quantity wasn't checked against measurements in GaN."], "members": [{"member": "Nb", "note": "Its own record lists a doubt. The wurtzite phase's softest strain has a modulus of 8 GPa in r²SCAN+rVV10, 24 GPa in r²SCAN, 31 GPa in PBEsol, 39 GPa in LDA and 27 GPa in HSE06, so the constants d that involve it are uncertain.", "r²SCAN+rVV10": 12.82, "r²SCAN": 5.17, "PBEsol": 10.86, "LDA": 14.56, "HSE06": 1.11}, {"member": "Ta", "note": "Its own record lists a doubt. The wurtzite phase's softest strain has a modulus of 11 GPa in r²SCAN+rVV10, 28 GPa in r²SCAN, 30 GPa in PBEsol, 40 GPa in LDA and 28 GPa in HSE06, so the constants d that involve it are uncertain.", "r²SCAN+rVV10": 14.7, "r²SCAN": 7.35, "PBEsol": 12.26, "LDA": 14.26, "HSE06": -1.77}], "agreement": {"margin": 0.05, "all methods": {"on_each_member's_sign": {"agree": 1, "disagree": 1}, "on_each_pair's_order": {"agree": 0, "disagree": 1}}, "r²SCAN against r²SCAN+rVV10": {"on_each_member's_sign": {"agree": 2, "disagree": 0}, "on_each_pair's_order": {"agree": 1, "disagree": 0}, "mean_difference": -7.5, "mean_absolute_difference_as_percent_of_the_mean_size": 54.5, "mean_absolute_difference_in_changes_between_members_as_percent_of_their_mean_size": 16.0}, "PBEsol against r²SCAN+rVV10": {"on_each_member's_sign": {"agree": 2, "disagree": 0}, "on_each_pair's_order": {"agree": 1, "disagree": 0}, "mean_difference": -2.2, "mean_absolute_difference_as_percent_of_the_mean_size": 16.0, "mean_absolute_difference_in_changes_between_members_as_percent_of_their_mean_size": 25.5}, "LDA against r²SCAN+rVV10": {"on_each_member's_sign": {"agree": 2, "disagree": 0}, "on_each_pair's_order": {"agree": 0, "disagree": 1}, "mean_difference": 0.65, "mean_absolute_difference_as_percent_of_the_mean_size": 7.9, "mean_absolute_difference_in_changes_between_members_as_percent_of_their_mean_size": 116.0}, "HSE06 against r²SCAN+rVV10": {"on_each_member's_sign": {"agree": 1, "disagree": 1}, "on_each_pair's_order": {"agree": 0, "disagree": 1}, "mean_difference": -14.1, "mean_absolute_difference_as_percent_of_the_mean_size": 102.4, "mean_absolute_difference_in_changes_between_members_as_percent_of_their_mean_size": 253.2}}}, {"quantity": "the wurtzite phase's thickness coupling kt², in %", "methods_and_checks": ["DFT, for one domain at 0 K, from structures that the learned potential PET-MAD proposed. Each functional has its own relaxations. This quantity wasn't checked against measurements in GaN."], "members": [{"member": "Nb", "r²SCAN+rVV10": 10.6, "r²SCAN": 1.7, "PBEsol": 7.7, "LDA": 16.2, "HSE06": 0.1}, {"member": "Ta", "r²SCAN+rVV10": 13.6, "r²SCAN": 3.9, "PBEsol": 9.7, "LDA": 16.5, "HSE06": 0.2}], "agreement": {"margin": 0.15, "all methods": {"on_each_member's_sign": {"agree": 1, "disagree": 0, "too_close_to_tell": 1}, "on_each_pair's_order": {"agree": 0, "disagree": 0, "too_close_to_tell": 1}}, "r²SCAN against r²SCAN+rVV10": {"on_each_member's_sign": {"agree": 2, "disagree": 0}, "on_each_pair's_order": {"agree": 1, "disagree": 0}, "mean_difference": -9.3, "mean_absolute_difference_as_percent_of_the_mean_size": 76.9, "mean_absolute_difference_in_changes_between_members_as_percent_of_their_mean_size": 26.7}, "PBEsol against r²SCAN+rVV10": {"on_each_member's_sign": {"agree": 2, "disagree": 0}, "on_each_pair's_order": {"agree": 1, "disagree": 0}, "mean_difference": -3.4, "mean_absolute_difference_as_percent_of_the_mean_size": 28.1, "mean_absolute_difference_in_changes_between_members_as_percent_of_their_mean_size": 33.3}, "LDA against r²SCAN+rVV10": {"on_each_member's_sign": {"agree": 2, "disagree": 0}, "on_each_pair's_order": {"agree": 1, "disagree": 0}, "mean_difference": 4.25, "mean_absolute_difference_as_percent_of_the_mean_size": 35.1, "mean_absolute_difference_in_changes_between_members_as_percent_of_their_mean_size": 90.0}, "HSE06 against r²SCAN+rVV10": {"on_each_member's_sign": {"agree": 1, "disagree": 0, "too_close_to_tell": 1}, "on_each_pair's_order": {"agree": 0, "disagree": 0, "too_close_to_tell": 1}, "mean_difference": -11.9, "mean_absolute_difference_as_percent_of_the_mean_size": 98.8, "mean_absolute_difference_in_changes_between_members_as_percent_of_their_mean_size": 96.7}}}, {"quantity": "the wurtzite phase's C33, in GPa", "methods_and_checks": ["DFT, for one domain at 0 K, from structures that the learned potential PET-MAD proposed. Each functional has its own relaxations. Against measurements, the stiffness of stress-free cells in r²SCAN+rVV10 had errors of −2 to +5% (5 values) in GaN."], "members": [{"member": "Nb", "r²SCAN+rVV10": 97.0, "r²SCAN": 99.0, "PBEsol": 102.0, "LDA": 129.0, "HSE06": 98.0}, {"member": "Ta", "r²SCAN+rVV10": 92.0, "r²SCAN": 102.0, "PBEsol": 97.0, "LDA": 129.0, "HSE06": 84.0}], "agreement": {"margin": 1.5, "all methods": {"on_each_member's_sign": {"agree": 2, "disagree": 0}, "on_each_pair's_order": {"agree": 0, "disagree": 1}}, "r²SCAN against r²SCAN+rVV10": {"on_each_member's_sign": {"agree": 2, "disagree": 0}, "on_each_pair's_order": {"agree": 0, "disagree": 1}, "mean_difference": 6.0, "mean_absolute_difference_as_percent_of_the_mean_size": 6.3, "mean_absolute_difference_in_changes_between_members_as_percent_of_their_mean_size": 160.0}, "PBEsol against r²SCAN+rVV10": {"on_each_member's_sign": {"agree": 2, "disagree": 0}, "on_each_pair's_order": {"agree": 1, "disagree": 0}, "mean_difference": 5.0, "mean_absolute_difference_as_percent_of_the_mean_size": 5.3, "mean_absolute_difference_in_changes_between_members_as_percent_of_their_mean_size": 0.0}, "LDA against r²SCAN+rVV10": {"on_each_member's_sign": {"agree": 2, "disagree": 0}, "on_each_pair's_order": {"agree": 0, "disagree": 0, "too_close_to_tell": 1}, "mean_difference": 34.5, "mean_absolute_difference_as_percent_of_the_mean_size": 36.5, "mean_absolute_difference_in_changes_between_members_as_percent_of_their_mean_size": 100.0}, "HSE06 against r²SCAN+rVV10": {"on_each_member's_sign": {"agree": 2, "disagree": 0}, "on_each_pair's_order": {"agree": 1, "disagree": 0}, "mean_difference": -3.5, "mean_absolute_difference_as_percent_of_the_mean_size": 4.8, "mean_absolute_difference_in_changes_between_members_as_percent_of_their_mean_size": 180.0}}}]}